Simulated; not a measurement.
{"formula": "WMo2Se4S2", "space_group": "P3m1", "property": "dielectric response", "method": {"name": "r²SCAN perturbation theory for the field, and r²SCAN+rVV10 finite displacements for the vibrations, at 0 K", "program": "dft", "known_error": "In our tests against measurements, in r²SCAN, electronic permittivities over 5, in transition metals' compounds, were typically 16% too high (12 crystals), and static ones under 20 in those compounds were 13% off (10, mostly measured at room temperature)."}, "notes": ["In our tests on crystals that have gaps under 1.5 eV and no Pb or Bi, the electronic permittivity was up to 40% off.", "The indices and the reflectance, at normal incidence, hold well below the gap and above the vibrations, and the polarisability is by Clausius and Mossotti's relation. A single permittivity is a mean over directions, and the single index and the reflectance follow from the mean electronic permittivity. The principal indices are listed lowest first, and the birefringence is their spread.", "Tensors have x along a and y in the plane of a and b, and a Born tensor is that of the atom at its site's listed position, with a row for each direction of the field. An element's sites are numbered in the structure's order.", "The listed frequencies are harmonic, at Γ and transverse, with each degenerate set given once. Stability away from Γ wasn't calculated.", "The values leave out spin–orbit coupling."], "caution": "Some of these results are doubtful; see the notes after them.", "values": {"static_permittivity": 11.8, "electronic_permittivity": 11.6, "ionic_permittivity": 0.21, "refractive_index": 3.4, "principal_refractive_indices": [2.331, 3.828, 3.828], "birefringence": 1.497, "reflectance_below_the_gap": 0.298, "electronic_polarisability_Å3_per_formula_unit": 34.1, "static_permittivity_tensor": [[15.0, 0, 0], [0, 15.0, 0], [0, 0, 5.46]], "electronic_permittivity_tensor": [[14.7, 0, 0], [0, 14.7, 0], [0, 0, 5.43]], "born_charges_e": [{"site": "W", "mean": -0.33}, {"site": "Mo1", "mean": -1.29, "tensor": [[-1.67, 0, 0], [0, -1.67, 0], [0, 0, -0.54]]}, {"site": "Mo2", "mean": -1.31, "tensor": [[-1.68, 0, 0], [0, -1.68, 0], [0, 0, -0.57]]}, {"site": "Se1", "mean": 0.66, "tensor": [[0.84, 0, 0], [0, 0.84, 0], [0, 0, 0.29]]}, {"site": "Se2", "mean": 0.65, "tensor": [[0.84, 0, 0], [0, 0.84, 0], [0, 0, 0.27]]}, {"site": "Se3", "mean": 0.64, "tensor": [[0.83, 0, 0], [0, 0.83, 0], [0, 0, 0.26]]}, {"site": "Se4", "mean": 0.65, "tensor": [[0.83, 0, 0], [0, 0.83, 0], [0, 0, 0.28]]}, {"site": "S1", "mean": 0.16, "tensor": [[0.17, 0, 0], [0, 0.17, 0], [0, 0, 0.14]]}, {"site": "S2", "mean": 0.18, "tensor": [[0.17, 0, 0], [0, 0.17, 0], [0, 0, 0.19]]}], "infrared_active_frequencies_cm-1": [5, 22, 33, 37, 170, 171, 245, 248, 287, 291, 291, 342, 358, 359, 418, 425], "permittivity_that_each_adds": [0.0, 0.0, 0.0, 0.0, 0.0, 0.0, 0.0, 0.0, 0.0, 0.06, 0.14, 0.0, 0.01, 0.0, 0.0, 0.0], "other_optical_frequencies_cm-1": [], "highest_polar_longitudinal_frequency_cm-1": 425}, "structure": {"cell": {"a": 3.255, "c": 19.965}, "sites": [["W", "1a", 0, 0, 0], ["Mo", "1a", 0, 0, 0.3498], ["Mo", "1b", "1/3", "2/3", 0.6801], ["Se", "1a", 0, 0, 0.5962], ["Se", "1a", 0, 0, 0.7639], ["Se", "1b", "1/3", "2/3", 0.2659], ["Se", "1b", "1/3", "2/3", 0.4337], ["S", "1b", "1/3", "2/3", 0.0769], ["S", "1b", "1/3", "2/3", 0.9231]], "relaxed_in": "r²SCAN+rVV10", "starting_structure": "a calculated one from the Alexandria database"}, "ground_state": {"method": "r²SCAN+rVV10", "program": "dft", "energy_above_hull_meV_per_atom": 21, "magnetic_order": "none"}, "notes_on_the_results": {"notes": ["The least direct gap is only 1.04 eV in r²SCAN+rVV10, whose gaps are usually too narrow, so the electronic permittivity and the figures that grow with it may be too large. In our tests r²SCAN's ε∞ was 7% above measurement in GaAs, but 29% in Cu₂O, whose band edge has d states.", "Of the 0.21 that the ions add to the mean permittivity, 0.14 comes from the vibration at 291 cm⁻¹ (kinetic energy 62% Mo and 38% Se) and 0.06 from that at 291 cm⁻¹ (62% Mo and 38% Se). The polar vibrations' mean frequency, weighted by what each adds and taken over inverse squares, is 294 cm⁻¹. That leaves out those under 291 cm⁻¹, which together add under 0.01.", "The lowest optical vibration's kinetic energy is 38% W, 30% Se, 18% Mo and 13% S, and the highest one's 75% S and 25% W.", "The lowest frequency is too near zero to tell whether the crystal would distort, since for such a vibration a real one under 20 cm⁻¹ can't be told from an imaginary one.", "In this method a strain lowers the structure's energy, so it is mechanically unstable, and these values are for it undistorted.", "The remaining notes are on the crystal's structure and ground state.", "At its size, the gap in r²SCAN+rVV10 is typically 20 to 40% too narrow, by our tests, and can be under half the real one."]}, "run_times": {"this_property": ["r²SCAN+rVV10 finite-difference Γ-point phonons with their ground state (9 atoms, 144 k-points): 86 s on 16 vCPUs (AMD EPYC).", "r²SCAN DFPT permittivity and Born charges with their ground state (9 atoms, 144 k-points, further k-points of its own for the field's response): 30 s on 16 vCPUs (AMD EPYC).", "Together these used 31 vCPU-minutes."]}}